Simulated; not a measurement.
{"formula": "C9H10BF4NO2", "space_group": "P-1", "property": "refractive index and optical absorption", "method": {"name": "r²SCAN+rVV10 by independent particles, moved to HSE06's gap, without excitons, local fields, phonons or spin–orbit coupling", "program": "dft", "known_error": "In our tests on three crystals of molecules or rare-gas atoms the refractive index was 6 to 9% too high, partly because their relaxed cells are denser than the measured ones."}, "notes": ["Local fields, which are strong in a molecule or a molecular ion, would lower the index most along its bonds, and can halve the birefringence, though they hardly changed a carbonate's.", "The onsets rest on HSE06's gap, which is too narrow in such crystals, and leave out excitons, which lower a real edge and so take back much of that error, or reverse it. In our two tests, that gap lay 0.3 and 0.4 eV above the measured edge of absorption.", "Coordinates of k are in the reciprocal axes of the conventional cell.", "The remaining notes are on the crystal's structure and ground state.", "In a crystal of molecules, the gap in r²SCAN+rVV10 was typically 35 to 45% narrower than by G₀W₀ in our tests."], "structure": {"cell": {"a": 7.021, "b": 8.967, "c": 9.672, "alpha": 115.92, "beta": 101.65, "gamma": 103.07}, "sites": [["C", "2i", 0.2381, 0.3893, 0.0082], ["C", "2i", 0.2413, 0.3523, 0.1407], ["C", "2i", 0.251, 0.5277, 0.6303], ["C", "2i", 0.2502, 0.6956, 0.6673], ["C", "2i", 0.2535, 0.4795, 0.7482], ["C", "2i", 0.2554, 0.8171, 0.8198], ["C", "2i", 0.2562, 0.5981, 0.9033], ["C", "2i", 0.2561, 0.5508, 0.0291], ["C", "2i", 0.2592, 0.7677, 0.9374], ["H", "2i", 0.1255, 0.7895, 0.5233], ["H", "2i", 0.2198, 0.2786, 0.8922], ["H", "2i", 0.2402, 0.1674, 0.1878], ["H", "2i", 0.2353, 0.6424, 0.4322], ["H", "2i", 0.2512, 0.4371, 0.511], ["H", "2i", 0.256, 0.349, 0.7188], ["H", "2i", 0.2551, 0.9477, 0.847], ["H", "2i", 0.2624, 0.8605, 0.0573], ["H", "2i", 0.2704, 0.6551, 0.1482], ["H", "2i", 0.3813, 0.8484, 0.5785], ["B", "2i", 0.2151, 0.0326, 0.406], ["O", "2i", 0.2274, 0.1852, 0.0939], ["O", "2i", 0.2558, 0.4561, 0.2803], ["N", "2i", 0.2463, 0.7462, 0.5425], ["F", "2i", 0.0532, 0.0993, 0.4098], ["F", "2i", 0.1359, 0.8485, 0.3217], ["F", "2i", 0.3508, 0.0992, 0.563], ["F", "2i", 0.3286, 0.0901, 0.3199]], "relaxed_in": "r²SCAN+rVV10", "starting_structure": "a measured one from the Crystallography Open Database"}, "values": {"refractive_index_at_long_wavelengths": 1.72, "electronic_permittivity": 2.95, "refractive_index_at_589_nm": 1.79, "refractive_index_at_589_nm_by_polarisation": {"perpendicular to the bc plane": 1.47, "at 57° from c": 1.75, "at 31° from b": 2.1}, "birefringence_at_long_wavelengths": 0.498, "birefringence_at_589_nm": 0.629, "abbe_number": 12, "onset_of_direct_absorption_at_1_per_μm_eV": 3.73, "onset_above_band_gap_eV": 0.08, "onset_of_direct_absorption_at_10_per_μm_eV": 3.73, "direct_absorption_at_589_nm_per_μm": 0, "efficiency_of_an_ideal_solar_cell_0.5_μm_thick_by_direct_absorption_percent": 0.5}, "ground_state": {"method": "r²SCAN+rVV10", "program": "dft", "energy_above_hull_meV_per_atom": 154, "magnetic_order": "none"}, "notes_on_the_results": {"notes": ["Every transition is moved up by 0.71 eV, which makes the least direct gap 3.73 eV, as in HSE06. The band gap in HSE06 is 3.65 eV, and without phonons nothing is absorbed between the two.", "The transition across r²SCAN+rVV10's least direct gap, at the zone-boundary point k = (0, 0.5, −0.5), is allowed: its Kane energy 2|p|²/m is 1.78 eV, as a mean over polarisations.", "Some polarisation reaches 1 per μm at 3.73 eV, and at 4.44 eV all of them do, a spread of 0.71 eV. The first polarisation lies at 26° from c and the last at 25° from b, 63° apart.", "Up to 11 eV, the mean ε₂, smoothed by 0.1 eV, has 7 peaks, of which the lowest in energy and the most prominent are 5.2 at 3.8 eV, 4.4 at 4.3 eV, 2.9 at 6.1 eV and 1.3 at 7.1 eV.", "The remaining notes are on the crystal's structure and ground state.", "Its volume ends 7% smaller than in the measured structure from which it began. The calculation leaves out thermal and zero-point expansion."]}, "run_times": {"this_property": ["HSE06 single point with band energies (54 atoms, 36 k-points, bands at 7 k-points): 27 s on 32 vCPUs (AMD EPYC).", "r²SCAN+rVV10 single point with independent-particle optics (54 atoms, 36 k-points, 219 bands, k·p interpolation between the k-points): 50 s on 16 vCPUs (AMD EPYC).", "r²SCAN+rVV10 single point with independent-particle optics (54 atoms, 36 k-points, 1 k-point for the optics, 75 empty bands): 27 s on 16 vCPUs (AMD EPYC).", "Together these used 35 vCPU-minutes."]}}